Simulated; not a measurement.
{"series": "Te on P in GaP", "what_changes": "the dopant's concentration, and with it the shape of its ordered array", "about": "These values are gathered from the members' own records, and the series may have further members that aren't given here. A pair of members is compared in the methods that have both. The methods disagree on it if two put it in opposite orders, each by more than any stated margin, and it's otherwise too close to tell if one is within that margin. Signs are counted likewise. A percentage is null where the mean size is within the margin. Agreement between methods doesn't show that they're right.", "quantities": [{"quantity": "free electrons for each dopant, with holes negative", "methods_and_checks": ["Plane-wave PAW calculations in VASP 6.6.1 (our patched build) of ordered supercells with the undoped lattice, on r²SCAN's structures (with rVV10 in a layered host), with no spin–orbit coupling. Our own script unfolds their bands onto the host's."], "members": [{"member": "1.56% of the P sites (3.9×10²⁰ cm⁻³)", "r²SCAN": 1.0, "TASK": 1.0, "LAK": 1.0}, {"member": "3.12% of the P sites (7.7×10²⁰ cm⁻³)", "HSE06": 1.0, "r²SCAN": 1.0, "TASK": 1.0, "LAK": 1.0}, {"member": "6.25% of the P sites (1.5×10²¹ cm⁻³)", "HSE06": 1.0, "r²SCAN": 1.0, "TASK": 1.0, "LAK": 1.0}], "agreement": {"margin": 0.15, "all methods": {"on_each_member's_sign": {"agree": 3, "disagree": 0}, "on_each_pair's_order": {"agree": 0, "disagree": 0, "too_close_to_tell": 3}}, "TASK against r²SCAN": {"on_each_member's_sign": {"agree": 3, "disagree": 0}, "on_each_pair's_order": {"agree": 0, "disagree": 0, "too_close_to_tell": 3}, "mean_difference": 0.0, "mean_absolute_difference_as_percent_of_the_mean_size": 0.0, "mean_absolute_difference_in_changes_between_members_as_percent_of_their_mean_size": null}, "LAK against r²SCAN": {"on_each_member's_sign": {"agree": 3, "disagree": 0}, "on_each_pair's_order": {"agree": 0, "disagree": 0, "too_close_to_tell": 3}, "mean_difference": 0.0, "mean_absolute_difference_as_percent_of_the_mean_size": 0.0, "mean_absolute_difference_in_changes_between_members_as_percent_of_their_mean_size": null}, "HSE06 against r²SCAN": {"on_each_member's_sign": {"agree": 2, "disagree": 0}, "on_each_pair's_order": {"agree": 0, "disagree": 0, "too_close_to_tell": 1}, "mean_difference": 0.0, "mean_absolute_difference_as_percent_of_the_mean_size": 0.0, "mean_absolute_difference_in_changes_between_members_as_percent_of_their_mean_size": null}}}, {"quantity": "the change in the gap between the host's band edges, at the undoped lattice, in eV", "methods_and_checks": ["Plane-wave PAW calculations in VASP 6.6.1 (our patched build) of ordered supercells with the undoped lattice, on r²SCAN's structures (with rVV10 in a layered host), with no spin–orbit coupling. Our own script unfolds their bands onto the host's. None of these functionals has the carriers' dynamical screening, which narrows a real doped crystal's gap, and only the hybrid has part of their exchange. The gap's narrowing by carriers missed our check: for Si in β-Ga₂O₃ and Zn in GaAs, HSE06 gave only about 12% of that inferred from measurements, and the meta-GGAs about 5%. For 11 isovalent dopants in tetrahedral hosts and In₂O₃, HSE06's change of gap, with the lattice free, always had the measured sign, and a median error of 0.02 eV, or 18% (15 to 34% in the meta-GGAs). It missed our check on the differences between one host's dopants. The array's shape matters. For 147 dopants in two shapes of cell, scaled to one concentration, r²SCAN's change of gap differed by a median of 0.012 eV (28% of it), and for one in ten by over 0.04 eV, or more than its own size. The edges are the host's own, at Γ and at 0.86 of the way from Γ to X, and each is the mean of any states that the dopant splits, at one k-point of the cell. Its own states, a split-off one or another valley may lie further into the gap."], "members": [{"member": "1.56% of the P sites (3.9×10²⁰ cm⁻³)", "r²SCAN": -0.022, "TASK": -0.034, "LAK": -0.023}, {"member": "3.12% of the P sites (7.7×10²⁰ cm⁻³)", "HSE06": -0.069, "r²SCAN": -0.038, "TASK": -0.06, "LAK": -0.038}, {"member": "6.25% of the P sites (1.5×10²¹ cm⁻³)", "HSE06": -0.171, "r²SCAN": -0.1, "TASK": -0.145, "LAK": -0.097}], "agreement": {"margin": 0.01, "all methods": {"on_each_member's_sign": {"agree": 3, "disagree": 0}, "on_each_pair's_order": {"agree": 3, "disagree": 0}}, "TASK against r²SCAN": {"on_each_member's_sign": {"agree": 3, "disagree": 0}, "on_each_pair's_order": {"agree": 3, "disagree": 0}, "mean_difference": -0.0263, "mean_absolute_difference_as_percent_of_the_mean_size": 49.4, "mean_absolute_difference_in_changes_between_members_as_percent_of_their_mean_size": 42.3}, "LAK against r²SCAN": {"on_each_member's_sign": {"agree": 3, "disagree": 0}, "on_each_pair's_order": {"agree": 3, "disagree": 0}, "mean_difference": 0.000667, "mean_absolute_difference_as_percent_of_the_mean_size": 2.5, "mean_absolute_difference_in_changes_between_members_as_percent_of_their_mean_size": 5.1}, "HSE06 against r²SCAN": {"on_each_member's_sign": {"agree": 2, "disagree": 0}, "on_each_pair's_order": {"agree": 1, "disagree": 0}, "mean_difference": -0.051, "mean_absolute_difference_as_percent_of_the_mean_size": 73.9, "mean_absolute_difference_in_changes_between_members_as_percent_of_their_mean_size": 64.5}}}, {"quantity": "the Fermi level's depth into the conduction band, in eV", "methods_and_checks": ["Plane-wave PAW calculations in VASP 6.6.1 (our patched build) of ordered supercells with the undoped lattice, on r²SCAN's structures (with rVV10 in a layered host), with no spin–orbit coupling. Our own script unfolds their bands onto the host's. The rise of the absorption edge, or of the Fermi level over the valence edge, missed our check: for 10 donors in oxides and GaN, HSE06's was always above the measured one, by a median of 0.24 eV, or 82%, and the meta-GGAs' by 0.23 to 0.29 eV. It had the right order in 39 of the 41 pairs of one lab's samples that differ by over 0.05 eV. Between two shapes of cell, for 120 donors and acceptors in r²SCAN, the dopant's effect on the Fermi level differed by a median of 0.006 eV (2% of its depth), and for one in ten by over 0.04 eV (9%). Its effect on the mass differed by under 4% of the mass for nine in ten."], "members": [{"member": "1.56% of the P sites (3.9×10²⁰ cm⁻³)", "r²SCAN": 0.138, "TASK": 0.145, "LAK": 0.135}, {"member": "3.12% of the P sites (7.7×10²⁰ cm⁻³)", "HSE06": 0.239, "r²SCAN": 0.218, "TASK": 0.231, "LAK": 0.213}, {"member": "6.25% of the P sites (1.5×10²¹ cm⁻³)", "HSE06": 0.436, "r²SCAN": 0.374, "TASK": 0.396, "LAK": 0.361}], "agreement": {"margin": 0.03, "all methods": {"on_each_member's_sign": {"agree": 3, "disagree": 0}, "on_each_pair's_order": {"agree": 3, "disagree": 0}}, "TASK against r²SCAN": {"on_each_member's_sign": {"agree": 3, "disagree": 0}, "on_each_pair's_order": {"agree": 3, "disagree": 0}, "mean_difference": 0.014, "mean_absolute_difference_as_percent_of_the_mean_size": 5.8, "mean_absolute_difference_in_changes_between_members_as_percent_of_their_mean_size": 6.4}, "LAK against r²SCAN": {"on_each_member's_sign": {"agree": 3, "disagree": 0}, "on_each_pair's_order": {"agree": 3, "disagree": 0}, "mean_difference": -0.007, "mean_absolute_difference_as_percent_of_the_mean_size": 2.9, "mean_absolute_difference_in_changes_between_members_as_percent_of_their_mean_size": 4.2}, "HSE06 against r²SCAN": {"on_each_member's_sign": {"agree": 2, "disagree": 0}, "on_each_pair's_order": {"agree": 1, "disagree": 0}, "mean_difference": 0.0415, "mean_absolute_difference_as_percent_of_the_mean_size": 14.0, "mean_absolute_difference_in_changes_between_members_as_percent_of_their_mean_size": 26.3}}}, {"quantity": "the electrons' optical mass, in free electron masses", "methods_and_checks": ["Plane-wave PAW calculations in VASP 6.6.1 (our patched build) of ordered supercells with the undoped lattice, on r²SCAN's structures (with rVV10 in a layered host), with no spin–orbit coupling. Our own script unfolds their bands onto the host's. The masses missed our check against measured plasma energies: for 10 pairs of host and dopant, HSE06's median error was 32%, and the meta-GGAs' 19 to 34%. In HSE06, Mo in In₂O₃ got no mass, and counts as a miss. P in Ge was within 1%, Sn in In₂O₃ about 10% too light, C in GaAs 45% too heavy, and Nb in SrTiO₃ 65% too light. Two labs' masses for Al in ZnO themselves differ by a factor of 1.8. Between two shapes of cell, for 120 donors and acceptors in r²SCAN, the dopant's effect on the Fermi level differed by a median of 0.006 eV (2% of its depth), and for one in ten by over 0.04 eV (9%). Its effect on the mass differed by under 4% of the mass for nine in ten."], "members": [{"member": "1.56% of the P sites (3.9×10²⁰ cm⁻³)", "r²SCAN": 0.392, "TASK": 0.354, "LAK": 0.396}, {"member": "3.12% of the P sites (7.7×10²⁰ cm⁻³)", "HSE06": 0.405, "r²SCAN": 0.413, "TASK": 0.396, "LAK": 0.438}, {"member": "6.25% of the P sites (1.5×10²¹ cm⁻³)", "HSE06": 0.397, "r²SCAN": 0.394, "TASK": 0.387, "LAK": 0.424}], "agreement": {"margin": 0.03, "all methods": {"on_each_member's_sign": {"agree": 3, "disagree": 0}, "on_each_pair's_order": {"agree": 0, "disagree": 0, "too_close_to_tell": 3}}, "TASK against r²SCAN": {"on_each_member's_sign": {"agree": 3, "disagree": 0}, "on_each_pair's_order": {"agree": 0, "disagree": 0, "too_close_to_tell": 3}, "mean_difference": -0.0207, "mean_absolute_difference_as_percent_of_the_mean_size": 5.2, "mean_absolute_difference_in_changes_between_members_as_percent_of_their_mean_size": null}, "LAK against r²SCAN": {"on_each_member's_sign": {"agree": 3, "disagree": 0}, "on_each_pair's_order": {"agree": 0, "disagree": 0, "too_close_to_tell": 3}, "mean_difference": 0.0197, "mean_absolute_difference_as_percent_of_the_mean_size": 4.9, "mean_absolute_difference_in_changes_between_members_as_percent_of_their_mean_size": null}, "HSE06 against r²SCAN": {"on_each_member's_sign": {"agree": 2, "disagree": 0}, "on_each_pair's_order": {"agree": 0, "disagree": 0, "too_close_to_tell": 1}, "mean_difference": -0.0025, "mean_absolute_difference_as_percent_of_the_mean_size": 1.4, "mean_absolute_difference_in_changes_between_members_as_percent_of_their_mean_size": null}}}, {"quantity": "the electrons' optical mass over that of the undoped host's rigid bands with as many, less one, in %", "methods_and_checks": ["Plane-wave PAW calculations in VASP 6.6.1 (our patched build) of ordered supercells with the undoped lattice, on r²SCAN's structures (with rVV10 in a layered host), with no spin–orbit coupling. Our own script unfolds their bands onto the host's. Between two shapes of cell, for 120 donors and acceptors in r²SCAN, the dopant's effect on the Fermi level differed by a median of 0.006 eV (2% of its depth), and for one in ten by over 0.04 eV (9%). Its effect on the mass differed by under 4% of the mass for nine in ten."], "members": [{"member": "1.56% of the P sites (3.9×10²⁰ cm⁻³)", "r²SCAN": 0.0, "TASK": 1.0, "LAK": 0.0}, {"member": "3.12% of the P sites (7.7×10²⁰ cm⁻³)", "HSE06": -3.0, "r²SCAN": -1.0, "TASK": -1.0, "LAK": 0.0}, {"member": "6.25% of the P sites (1.5×10²¹ cm⁻³)", "HSE06": -3.0, "r²SCAN": -1.0, "TASK": -2.0, "LAK": -1.0}], "agreement": {"margin": 8.0, "all methods": {"on_each_member's_sign": {"agree": 0, "disagree": 0, "too_close_to_tell": 3}, "on_each_pair's_order": {"agree": 0, "disagree": 0, "too_close_to_tell": 3}}, "TASK against r²SCAN": {"on_each_member's_sign": {"agree": 0, "disagree": 0, "too_close_to_tell": 3}, "on_each_pair's_order": {"agree": 0, "disagree": 0, "too_close_to_tell": 3}, "mean_difference": 0.0, "mean_absolute_difference_as_percent_of_the_mean_size": null, "mean_absolute_difference_in_changes_between_members_as_percent_of_their_mean_size": null}, "LAK against r²SCAN": {"on_each_member's_sign": {"agree": 0, "disagree": 0, "too_close_to_tell": 3}, "on_each_pair's_order": {"agree": 0, "disagree": 0, "too_close_to_tell": 3}, "mean_difference": 0.333, "mean_absolute_difference_as_percent_of_the_mean_size": null, "mean_absolute_difference_in_changes_between_members_as_percent_of_their_mean_size": null}, "HSE06 against r²SCAN": {"on_each_member's_sign": {"agree": 0, "disagree": 0, "too_close_to_tell": 2}, "on_each_pair's_order": {"agree": 0, "disagree": 0, "too_close_to_tell": 1}, "mean_difference": -2.0, "mean_absolute_difference_as_percent_of_the_mean_size": null, "mean_absolute_difference_in_changes_between_members_as_percent_of_their_mean_size": null}}}, {"quantity": "the change in the gap once the lattice is free, in eV", "methods_and_checks": ["Plane-wave PAW calculations in VASP 6.6.1 (our patched build) of ordered supercells with the undoped lattice, on r²SCAN's structures (with rVV10 in a layered host), with no spin–orbit coupling. Our own script unfolds their bands onto the host's. None of these functionals has the carriers' dynamical screening, which narrows a real doped crystal's gap, and only the hybrid has part of their exchange. The gap's narrowing by carriers missed our check: for Si in β-Ga₂O₃ and Zn in GaAs, HSE06 gave only about 12% of that inferred from measurements, and the meta-GGAs about 5%. For 11 isovalent dopants in tetrahedral hosts and In₂O₃, HSE06's change of gap, with the lattice free, always had the measured sign, and a median error of 0.02 eV, or 18% (15 to 34% in the meta-GGAs). It missed our check on the differences between one host's dopants. The array's shape matters. For 147 dopants in two shapes of cell, scaled to one concentration, r²SCAN's change of gap differed by a median of 0.012 eV (28% of it), and for one in ten by over 0.04 eV, or more than its own size. The edges are the host's own, at Γ and at 0.86 of the way from Γ to X, and each is the mean of any states that the dopant splits, at one k-point of the cell. Its own states, a split-off one or another valley may lie further into the gap. To that is added the undoped host's change of gap, in r²SCAN, under the strain that would free the doped cell."], "members": [{"member": "3.12% of the P sites (7.7×10²⁰ cm⁻³)", "HSE06": -0.051, "r²SCAN": -0.02, "TASK": -0.042, "LAK": -0.02}, {"member": "6.25% of the P sites (1.5×10²¹ cm⁻³)", "HSE06": -0.134, "r²SCAN": -0.063, "TASK": -0.107, "LAK": -0.06}], "agreement": {"margin": 0.01, "all methods": {"on_each_member's_sign": {"agree": 2, "disagree": 0}, "on_each_pair's_order": {"agree": 1, "disagree": 0}}, "r²SCAN against HSE06": {"on_each_member's_sign": {"agree": 2, "disagree": 0}, "on_each_pair's_order": {"agree": 1, "disagree": 0}, "mean_difference": 0.051, "mean_absolute_difference_as_percent_of_the_mean_size": 55.1, "mean_absolute_difference_in_changes_between_members_as_percent_of_their_mean_size": 48.2}, "TASK against HSE06": {"on_each_member's_sign": {"agree": 2, "disagree": 0}, "on_each_pair's_order": {"agree": 1, "disagree": 0}, "mean_difference": 0.018, "mean_absolute_difference_as_percent_of_the_mean_size": 19.5, "mean_absolute_difference_in_changes_between_members_as_percent_of_their_mean_size": 21.7}, "LAK against HSE06": {"on_each_member's_sign": {"agree": 2, "disagree": 0}, "on_each_pair's_order": {"agree": 1, "disagree": 0}, "mean_difference": 0.0525, "mean_absolute_difference_as_percent_of_the_mean_size": 56.8, "mean_absolute_difference_in_changes_between_members_as_percent_of_their_mean_size": 51.8}}}, {"quantity": "the lattice's mean linear strain over the dopants' density, in Å³", "methods_and_checks": ["r²SCAN in VASP 6.6.1 (our patched build): the stress of an ordered supercell, relaxed at the undoped lattice, over the host's stiffness. Against measured lattices, for 17 dopants in Si, Ge, diamond, GaAs, GaSb and two oxides, the median error in the strain over the dopants' density was 0.25 Å³, or 9%, with every sign right, which passed our check. In those oxides, Nb's in SrTiO₃ was 1% too large, and Sn's in In₂O₃ 37% too small. It has no layered host. "], "members": [{"member": "3.12% of the P sites (7.7×10²⁰ cm⁻³)", "r²SCAN": 4.67}, {"member": "6.25% of the P sites (1.5×10²¹ cm⁻³)", "r²SCAN": 4.86}]}]}